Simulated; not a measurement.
{"film": "amorphous In–Ga oxide (In:Ga = 1:5)", "defect": "one H in an oxygen vacancy", "method": "Plane-wave PAW DFT in VASP 6.6.1, with the potentials In_d, Ga_d_GW, Zn, O and H, at 450 eV, in a periodic amorphous cell of about 72 metal atoms, made self-consistent at the one k-point (¼, ¼, ¼). Each run begins with a rough one in PBEsol, which in a charged cell gives a BRMIX warning, as it starts from neutral atoms. Every run is a single point at a structure that r²SCAN relaxed in our DFT code, in a cell that a learned potential had quenched. A defect's structure is a minimum from a search about one site. It needn't be the lowest there, nor its charge the stable one. The cell has one defect for about 100 O, and a uniform background cancels any charge. Its O are matched to the perfect film's by the least movement, which also names any vacant site, and a distance from the defect is from the nearest of that site and its H. r²SCAN and LAK are meta-GGAs, and HSE06 is a screened hybrid. A quadrupole coupling, as NMR sees it, is C_Q = eQV_zz/h, where V_zz is the largest principal value in size of the electric field gradient at the nucleus, with the atoms at rest and no spin. η is that tensor's asymmetry, from 0 to 1, and near 1 the sign of C_Q means little. Q is 2.85783 for ²H, −25.58 for ¹⁷O, 772 for ¹¹⁵In, 107 for ⁷¹Ga and 122 for ⁶⁷Zn, in mb (Pyykkö, Mol. Phys. 116, 1328, 2018), the last good to 8%. The cores are frozen, so their polarisation is left out. The atoms described are any H, any hydroxyl's O, the nearest metal to any H on metal and, where electrons are trapped, the nearby metal or pair of metals whose spheres gain most s electrons in r²SCAN. Beside an H, those must also match the metals that hold the electrons in our DFT code. If that leaves no O or no metal, the most changed one is added, which is that within 4 Å whose 1s level the defect moves most, up or down. In, Ga and Zn count as bonded to O within 2.65, 2.35 and 2.5 Å, and to H within 2.45, 2.2 and 2.25, and H to O within 1.3.", "film's_making": "The film is modelled by 8 cubic, periodic and stoichiometric cells of 180 atoms, with no surface and no hydrogen of their own. A learned potential cooled each from a melt, at 10 K/ps from 1,900 to 700 K, at no pressure. r²SCAN relaxed the cells to zero pressure, though a cube keeps a shear stress of about 1 GPa, and aged them: it put a vacancy (neutral, and +2) or a proton at each O, or a hydride beside each metal atom, relaxed, undid that and relaxed again, and kept any form that was over 0.04 eV lower with no O–O or metal–metal bond. A wider search can still find lower ones. A sputtered or ALD film isn't made so, and its structure may differ.", "known_errors": "Against PySCF's r²SCAN with all electrons in 11 small molecules, the gradients at In, Ga and Zn were on average 10 to 12% too small with the usual potentials, and 2 to 4% with semicore ones, which free the next s and p shells. With either they were about 4% too small at O, and 3% too large at H. In four cells of amorphous InGaZnO₄, semicore potentials raised In's by 10%, Ga's by 9% and Zn's by 4%. No value here is corrected for that. In five defects' cells with the usual potentials, a cutoff of 600 eV or four k-points moved an element's in r²SCAN by under 1% on average. No larger cell was tried, and no second code has repeated a film.", "lab_check": "Against seven measured couplings of Zn, Ga and O in crystalline oxides and hydroxides, r²SCAN's median miss was 20%, which misses our bar of 15%, LAK's 20% and HSE06's 18%. r²SCAN's were 20 to 26% too small at three Ga, 43% at the one Zn, and up to 17% too large at three O. With semicore potentials, which we tried afterwards, its median miss was 18%. We found none at In or H, or in a film.", "series": "Quadrupole couplings: single H atoms in oxygen vacancies in amorphous In–Ga oxide (In:Ga = 1:5)", "cell": {"name": "cell 2, site 125", "atoms_with_no_defect": "In12 Ga60 O108", "side_Å": 12.98, "film's_density_g/cm³": 5.5}, "charge": "+1", "hydrogen_is": "H on metal", "metals_about_the_vacant_site_in_the_perfect_film": "Ga3", "atoms_within_4_Å_of_the_defect_or_described_below,_by_their_numbers_in_this_cell,_xyz_in_Å": "the vacant site: 0.10 -0.09 -0.24; H 179: 0.00 0.00 0.00; Ga 35: -1.09 -0.75 0.97; Ga 48: 1.16 1.19 0.57; Ga 57: 1.56 -1.09 -1.53; O 117: 2.05 0.63 -1.14; O 125: -0.05 -1.30 -2.48; O 112: -2.64 -0.36 0.10; O 126: -0.30 1.98 1.82; O 132: 1.76 -2.27 -0.16; O 104: 2.26 0.24 1.69; O 96: -0.61 -0.53 2.75; O 162: -0.88 -2.54 1.31; O 109: 1.41 2.94 0.19; Ga 64: -1.52 -2.43 -2.23; Ga 51: -0.69 1.16 3.47; O 101: -0.33 1.45 -3.62; Ga 40: -0.32 -0.35 -4.07; In 10: 3.29 -1.72 1.34; Ga 55: -0.28 3.73 1.14; Ga 29: -3.64 -0.33 -1.53; O 115: -1.32 -3.75 -0.97; O 100: 2.80 -1.58 -2.78", "nuclei": [{"nucleus": "²H of atom 179", "is": "an H on metal", "neighbours_(and_how_many_O_each_metal_has)": "Ga at 1.63 Å (3 O), Ga at 1.75 Å (4 O); nearest O at 2.43 and 2.67 Å", "C_Q_MHz": {"r²SCAN": 0.074, "LAK": 0.077, "HSE06": 0.076}, "η": {"r²SCAN": 0.42, "LAK": 0.42, "HSE06": 0.42}}, {"nucleus": "¹⁷O of atom 117", "is": "the most changed O within 4 Å", "neighbours_(and_how_many_O_each_metal_has)": "Ga at 1.83 Å (4 O), Ga at 1.90 Å (4 O), Ga at 2.01 Å (4 O)", "from_the_defect_Å": 2.27, "in_the_perfect_film": "Ga at 1.82 Å (4 O), Ga at 1.87 Å (5 O), Ga at 2.01 Å (5 O)", "moved_from_there_Å": 0.24, "in_the_perfect_film_in_r²SCAN": {"C_Q_MHz": 4.38, "η": 0.98}, "C_Q_MHz": {"r²SCAN": 5.46, "LAK": 5.07, "HSE06": 5.68}, "η": {"r²SCAN": 0.61, "LAK": 0.65, "HSE06": 0.61}}, {"nucleus": "⁷¹Ga of atom 35", "is": "the nearest metal to an H on metal", "neighbours": "O at 1.83, 1.84 and 1.85 Å; H at 1.63 Å; nearest metal Ga at 2.75 Å", "from_the_defect_Å": 1.63, "in_the_perfect_film": "O at 1.80, 1.84, 1.86 and 1.87 Å; nearest metal Ga at 2.76 Å", "moved_from_there_Å": 0.06, "in_the_perfect_film_in_r²SCAN": {"C_Q_MHz": 17.8, "η": 0.73}, "C_Q_MHz": {"r²SCAN": -18.2, "LAK": -18.2, "HSE06": -19.1}, "η": {"r²SCAN": 0.99, "LAK": 0.98, "HSE06": 0.97}}], "other_atoms_within_4_Å": {"columns": "the atom (and its neighbours), its distance from the defect in Å, C_Q in MHz in the perfect film in r²SCAN, the same here in r²SCAN, LAK and HSE06, and η here in r²SCAN", "rows": ["Ga 48 (4 O and 1 H, was 5 O) 1.75 21.0 -23.3 -23.5 -24.3 0.16", "Ga 57 (4 O, was 5 O) 2.18 7.4 10.6 10.7 11.0 0.98", "O 125 (Ga3) 2.54 6.03 6.06 5.63 6.28 0.15", "O 112 (InGa2) 2.67 5.43 5.68 5.28 5.87 0.77", "O 126 (Ga3) 2.70 4.86 5.08 4.66 5.32 0.40", "O 132 (In2Ga) 2.74 5.46 5.75 5.36 5.97 0.48", "O 104 (InGa2) 2.83 4.70 5.01 4.67 5.17 0.43", "O 96 (Ga3) 2.86 4.99 4.94 4.63 5.11 0.15", "O 162 (InGa3) 2.99 -2.19 -3.00 -2.85 -3.10 0.59", "O 109 (Ga3) 3.26 -4.46 -4.56 -4.31 -4.74 0.29", "Ga 64 (4 O) 3.47 16.7 18.9 18.8 -19.8 0.98", "Ga 51 (4 O) 3.73 14.8 15.1 15.0 15.4 0.79", "O 101 (Ga3) 3.74 4.97 4.86 4.54 5.02 0.08", "Ga 40 (4 O) 3.85 -9.4 -10.3 -10.4 -10.8 0.60", "In 10 (6 O) 3.91 98 123 122 128 0.90", "Ga 55 (5 O) 3.91 -12.4 -9.6 -9.8 -10.0 0.79", "Ga 29 (4 O) 3.96 18.6 21.7 21.8 22.4 0.66", "O 115 (InGa3) 3.99 -4.02 -4.07 -3.96 -4.13 0.47", "O 100 (Ga3) 3.99 5.20 5.03 4.68 5.24 0.24"]}, "run_times": ["r²SCAN ground state, with core levels and field gradients, in VASP, 2 runs (180 atoms): 617 to 622 s each on 16 vCPUs (Intel Xeon).", "LAK ground state, with core levels and field gradients, in VASP (180 atoms): 672 s on 16 vCPUs (Intel Xeon).", "HSE06 ground state, with core levels and field gradients, in VASP (180 atoms): 3,672 s on 16 vCPUs (AMD EPYC)."]}